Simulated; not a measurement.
{"series": "exchange with a surface group, as the crystal changes (reaction: H₂(g) + Br* → H* + HBr(g); face: (111); cover of the other sites: Br)", "what_changes": "the crystal", "about": "These values are gathered from the members' own records, and the series may have further members that aren't given here. A pair of members is compared in the methods that have both. The methods disagree on it if two put it in opposite orders, each by more than any stated margin, and it's otherwise too close to tell if one is within that margin. Signs are counted likewise. A percentage is null where the mean size is within the margin. Agreement between methods doesn't show that they're right.", "quantities": [{"quantity": "the barrier from the lowest earlier minimum on the surface to the saddle, in eV", "methods_and_checks": ["Plane-wave PAW DFT on slabs in the DFT code, with no zero-point terms. A learned potential proposed the structures, r²SCAN+rVV10 converged them, and any other method is a single point on those. This sort of step hasn't been checked against measurements. Where 17 of our saddles' energies from the gas were set against experiments, mostly for small molecules on silicon and metals, r²SCAN+rVV10 was off by 0.38 eV on average (70% of their mean size), and too low in 16. On the same structures the error was 0.30 eV (55%) in rev-vdW-DF2, 0.28 eV (51%) in RPBE. RPBE has no dispersion term, so can put a state that dispersion binds, as it does a large adsorbed molecule, far too high. The methods' agreement is therefore also counted without it. A value “on a cluster” is a hybrid's on the slab, corrected to the named method on a cluster that is cut from it, and so isn't independent of that hybrid's."], "members": [{"member": "Ge, at a surface Ge atom", "note": "Its own record lists a doubt.", "CCSD(T) on a cluster": 1.85, "HSE06-D3(BJ)": 1.58, "rev-vdW-DF2": 1.36, "RPBE": 1.28, "ωB97M-V on a cluster": 1.81}, {"member": "Si, at a surface Si atom", "note": "Its own record lists a doubt.", "CCSD(T) on a cluster": 1.7, "rev-vdW-DF2": 1.27, "RPBE": 1.17, "ωB97M-V on a cluster": 1.68}]}, {"quantity": "the largest rise on the whole way from the reactants to the products, any desorption included, in eV", "methods_and_checks": ["Plane-wave PAW DFT on slabs in the DFT code, with no zero-point terms. A learned potential proposed the structures, r²SCAN+rVV10 converged them, and any other method is a single point on those. This sort of step hasn't been checked against measurements. Where 17 of our saddles' energies from the gas were set against experiments, mostly for small molecules on silicon and metals, r²SCAN+rVV10 was off by 0.38 eV on average (70% of their mean size), and too low in 16. On the same structures the error was 0.30 eV (55%) in rev-vdW-DF2, 0.28 eV (51%) in RPBE. RPBE has no dispersion term, so can put a state that dispersion binds, as it does a large adsorbed molecule, far too high. The methods' agreement is therefore also counted without it. A value “on a cluster” is a hybrid's on the slab, corrected to the named method on a cluster that is cut from it, and so isn't independent of that hybrid's."], "members": [{"member": "Ge, at a surface Ge atom", "note": "Its own record lists a doubt.", "r²SCAN+rVV10": 2.08, "CCSD(T) on a cluster": 2.42, "HSE06-D3(BJ)": 2.13, "rev-vdW-DF2": 2.0, "RPBE": 2.26, "ωB97M-V on a cluster": 2.36}, {"member": "Si, at a surface Si atom", "note": "Its own record lists a doubt.", "r²SCAN+rVV10": 2.21, "CCSD(T) on a cluster": 2.51, "HSE06-D3(BJ)": 2.24, "rev-vdW-DF2": 2.14, "RPBE": 2.39, "ωB97M-V on a cluster": 2.46}], "agreement": {"margin": 0.03, "all methods but CCSD(T) on a cluster and RPBE and ωB97M-V on a cluster": {"on_each_member's_sign": {"agree": 2, "disagree": 0}, "on_each_pair's_order": {"agree": 1, "disagree": 0}}, "all methods": {"on_each_member's_sign": {"agree": 2, "disagree": 0}, "on_each_pair's_order": {"agree": 1, "disagree": 0}}, "HSE06-D3(BJ) against r²SCAN+rVV10": {"on_each_member's_sign": {"agree": 2, "disagree": 0}, "on_each_pair's_order": {"agree": 1, "disagree": 0}, "mean_difference": 0.04, "mean_absolute_difference_as_percent_of_the_mean_size": 1.9, "mean_absolute_difference_in_changes_between_members_as_percent_of_their_mean_size": 15.4}, "rev-vdW-DF2 against r²SCAN+rVV10": {"on_each_member's_sign": {"agree": 2, "disagree": 0}, "on_each_pair's_order": {"agree": 1, "disagree": 0}, "mean_difference": -0.075, "mean_absolute_difference_as_percent_of_the_mean_size": 3.5, "mean_absolute_difference_in_changes_between_members_as_percent_of_their_mean_size": 7.7}, "CCSD(T) on a cluster against r²SCAN+rVV10": {"on_each_member's_sign": {"agree": 2, "disagree": 0}, "on_each_pair's_order": {"agree": 1, "disagree": 0}, "mean_difference": 0.32, "mean_absolute_difference_as_percent_of_the_mean_size": 14.9, "mean_absolute_difference_in_changes_between_members_as_percent_of_their_mean_size": 30.8}, "RPBE against r²SCAN+rVV10": {"on_each_member's_sign": {"agree": 2, "disagree": 0}, "on_each_pair's_order": {"agree": 1, "disagree": 0}, "mean_difference": 0.18, "mean_absolute_difference_as_percent_of_the_mean_size": 8.4, "mean_absolute_difference_in_changes_between_members_as_percent_of_their_mean_size": 0.0}, "ωB97M-V on a cluster against r²SCAN+rVV10": {"on_each_member's_sign": {"agree": 2, "disagree": 0}, "on_each_pair's_order": {"agree": 1, "disagree": 0}, "mean_difference": 0.265, "mean_absolute_difference_as_percent_of_the_mean_size": 12.4, "mean_absolute_difference_in_changes_between_members_as_percent_of_their_mean_size": 23.1}}}, {"quantity": "the saddle's energy from the gas, in eV", "methods_and_checks": ["Plane-wave PAW DFT on slabs in the DFT code, with no zero-point terms. A learned potential proposed the structures, r²SCAN+rVV10 converged them, and any other method is a single point on those. This sort of step hasn't been checked against measurements. Where 17 of our saddles' energies from the gas were set against experiments, mostly for small molecules on silicon and metals, r²SCAN+rVV10 was off by 0.38 eV on average (70% of their mean size), and too low in 16. On the same structures the error was 0.30 eV (55%) in rev-vdW-DF2, 0.28 eV (51%) in RPBE. RPBE has no dispersion term, so can put a state that dispersion binds, as it does a large adsorbed molecule, far too high. The methods' agreement is therefore also counted without it. A value “on a cluster” is a hybrid's on the slab, corrected to the named method on a cluster that is cut from it, and so isn't independent of that hybrid's."], "members": [{"member": "Ge, at a surface Ge atom", "note": "Its own record lists a doubt.", "r²SCAN+rVV10": 2.08, "CCSD(T) on a cluster": 2.42, "HSE06-D3(BJ)": 2.13, "rev-vdW-DF2": 2.0, "RPBE": 2.26, "ωB97M-V on a cluster": 2.36}, {"member": "Si, at a surface Si atom", "note": "Its own record lists a doubt.", "r²SCAN+rVV10": 2.21, "CCSD(T) on a cluster": 2.51, "HSE06-D3(BJ)": 2.24, "rev-vdW-DF2": 2.14, "RPBE": 2.39, "ωB97M-V on a cluster": 2.46}], "agreement": {"margin": 0.03, "all methods but CCSD(T) on a cluster and RPBE and ωB97M-V on a cluster": {"on_each_member's_sign": {"agree": 2, "disagree": 0}, "on_each_pair's_order": {"agree": 1, "disagree": 0}}, "all methods": {"on_each_member's_sign": {"agree": 2, "disagree": 0}, "on_each_pair's_order": {"agree": 1, "disagree": 0}}, "HSE06-D3(BJ) against r²SCAN+rVV10": {"on_each_member's_sign": {"agree": 2, "disagree": 0}, "on_each_pair's_order": {"agree": 1, "disagree": 0}, "mean_difference": 0.04, "mean_absolute_difference_as_percent_of_the_mean_size": 1.9, "mean_absolute_difference_in_changes_between_members_as_percent_of_their_mean_size": 15.4}, "rev-vdW-DF2 against r²SCAN+rVV10": {"on_each_member's_sign": {"agree": 2, "disagree": 0}, "on_each_pair's_order": {"agree": 1, "disagree": 0}, "mean_difference": -0.075, "mean_absolute_difference_as_percent_of_the_mean_size": 3.5, "mean_absolute_difference_in_changes_between_members_as_percent_of_their_mean_size": 7.7}, "CCSD(T) on a cluster against r²SCAN+rVV10": {"on_each_member's_sign": {"agree": 2, "disagree": 0}, "on_each_pair's_order": {"agree": 1, "disagree": 0}, "mean_difference": 0.32, "mean_absolute_difference_as_percent_of_the_mean_size": 14.9, "mean_absolute_difference_in_changes_between_members_as_percent_of_their_mean_size": 30.8}, "RPBE against r²SCAN+rVV10": {"on_each_member's_sign": {"agree": 2, "disagree": 0}, "on_each_pair's_order": {"agree": 1, "disagree": 0}, "mean_difference": 0.18, "mean_absolute_difference_as_percent_of_the_mean_size": 8.4, "mean_absolute_difference_in_changes_between_members_as_percent_of_their_mean_size": 0.0}, "ωB97M-V on a cluster against r²SCAN+rVV10": {"on_each_member's_sign": {"agree": 2, "disagree": 0}, "on_each_pair's_order": {"agree": 1, "disagree": 0}, "mean_difference": 0.265, "mean_absolute_difference_as_percent_of_the_mean_size": 12.4, "mean_absolute_difference_in_changes_between_members_as_percent_of_their_mean_size": 23.1}}}, {"quantity": "the reaction energy, in eV", "methods_and_checks": ["Plane-wave PAW DFT on slabs in the DFT code, with no zero-point terms. A learned potential proposed the structures, r²SCAN+rVV10 converged them, and any other method is a single point on those. This sort of step hasn't been checked against measurements. Where 17 of our saddles' energies from the gas were set against experiments, mostly for small molecules on silicon and metals, r²SCAN+rVV10 was off by 0.38 eV on average (70% of their mean size), and too low in 16. On the same structures the error was 0.30 eV (55%) in rev-vdW-DF2, 0.28 eV (51%) in RPBE. RPBE has no dispersion term, so can put a state that dispersion binds, as it does a large adsorbed molecule, far too high. The methods' agreement is therefore also counted without it. A value “on a cluster” is a hybrid's on the slab, corrected to the named method on a cluster that is cut from it, and so isn't independent of that hybrid's."], "members": [{"member": "Ge, at a surface Ge atom", "note": "Its own record lists a doubt.", "r²SCAN+rVV10": 0.69, "CCSD(T) on a cluster": 0.69, "HSE06-D3(BJ)": 0.72, "rev-vdW-DF2": 0.7, "RPBE": 0.29, "ωB97M-V on a cluster": 0.69}, {"member": "Si, at a surface Si atom", "note": "Its own record lists a doubt.", "r²SCAN+rVV10": 0.73, "CCSD(T) on a cluster": 0.75, "HSE06-D3(BJ)": 0.76, "rev-vdW-DF2": 0.7, "RPBE": 0.24, "ωB97M-V on a cluster": 0.75}], "agreement": {"margin": 0.03, "all methods but CCSD(T) on a cluster and RPBE and ωB97M-V on a cluster": {"on_each_member's_sign": {"agree": 2, "disagree": 0}, "on_each_pair's_order": {"agree": 0, "disagree": 0, "too_close_to_tell": 1}}, "all methods": {"on_each_member's_sign": {"agree": 2, "disagree": 0}, "on_each_pair's_order": {"agree": 0, "disagree": 1}}, "HSE06-D3(BJ) against r²SCAN+rVV10": {"on_each_member's_sign": {"agree": 2, "disagree": 0}, "on_each_pair's_order": {"agree": 1, "disagree": 0}, "mean_difference": 0.03, "mean_absolute_difference_as_percent_of_the_mean_size": 4.2, "mean_absolute_difference_in_changes_between_members_as_percent_of_their_mean_size": 0.0}, "rev-vdW-DF2 against r²SCAN+rVV10": {"on_each_member's_sign": {"agree": 2, "disagree": 0}, "on_each_pair's_order": {"agree": 0, "disagree": 0, "too_close_to_tell": 1}, "mean_difference": -0.01, "mean_absolute_difference_as_percent_of_the_mean_size": 2.8, "mean_absolute_difference_in_changes_between_members_as_percent_of_their_mean_size": 100.0}, "CCSD(T) on a cluster against r²SCAN+rVV10": {"on_each_member's_sign": {"agree": 2, "disagree": 0}, "on_each_pair's_order": {"agree": 1, "disagree": 0}, "mean_difference": 0.01, "mean_absolute_difference_as_percent_of_the_mean_size": 1.4, "mean_absolute_difference_in_changes_between_members_as_percent_of_their_mean_size": 50.0}, "RPBE against r²SCAN+rVV10": {"on_each_member's_sign": {"agree": 2, "disagree": 0}, "on_each_pair's_order": {"agree": 0, "disagree": 1}, "mean_difference": -0.445, "mean_absolute_difference_as_percent_of_the_mean_size": 62.7, "mean_absolute_difference_in_changes_between_members_as_percent_of_their_mean_size": 225.0}, "ωB97M-V on a cluster against r²SCAN+rVV10": {"on_each_member's_sign": {"agree": 2, "disagree": 0}, "on_each_pair's_order": {"agree": 1, "disagree": 0}, "mean_difference": 0.01, "mean_absolute_difference_as_percent_of_the_mean_size": 1.4, "mean_absolute_difference_in_changes_between_members_as_percent_of_their_mean_size": 50.0}}}]}